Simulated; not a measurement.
{"formula": "Mg5Cu6Zn", "space_group": "Immm", "property": "electric field gradients and quadrupole couplings", "method": {"name": "r²SCAN", "program": "dft", "known_error": "In our tests on 74 crystals, 83 quadrupole couplings of various elements lay typically 10% from the measured ones, and within 25% four times in five, though small ones can be far off."}, "notes": ["The gradients are for atoms at rest. Vzz is the tensor's principal value of largest size. A coupling is the size of eQVzz/h, for the isotope's tabulated quadrupole moment Q (Stone, IAEA, INDC(NDS)-0833, 2021). A site's number counts its element's sites in the structure's order."], "caution": "Some of these results are doubtful; see the notes after them.", "structure": {"cell": {"a": 4.373, "b": 6.154, "c": 13.096}, "sites": [["Mg", "2a", 0, 0, 0], ["Mg", "4i", 0, 0, 0.3239], ["Mg", "4j", 0.5, 0, 0.1639], ["Cu", "4h", 0, 0.2223, 0.5], ["Cu", "8l", 0, 0.2662, 0.1572], ["Zn", "2d", 0.5, 0, 0.5]], "relaxed_in": "r²SCAN", "starting_structure": "a calculated one from the Alexandria database"}, "values": {"sites": {"Mg1": {"Vzz_1e21_V_per_m2": -0.43, "asymmetry": 0.66, "isotope": "25Mg", "quadrupole_coupling_size_MHz": 2.05, "highest_NQR_line_MHz": 0.573}, "Mg2": {"Vzz_1e21_V_per_m2": 0.24, "asymmetry": 0.89, "isotope": "25Mg", "quadrupole_coupling_size_MHz": 1.16, "highest_NQR_line_MHz": 0.311}, "Mg3": {"Vzz_1e21_V_per_m2": -0.05, "asymmetry": 0.84, "isotope": "25Mg", "quadrupole_coupling_size_MHz": 0.226, "highest_NQR_line_MHz": 0.061}, "Cu1": {"Vzz_1e21_V_per_m2": -1.09, "asymmetry": 0.39, "Vzz_axis": "along a", "isotope": "63Cu", "quadrupole_coupling_size_MHz": 5.8, "highest_NQR_line_MHz": 2.98}, "Cu2": {"Vzz_1e21_V_per_m2": -0.73, "asymmetry": 0.57, "Vzz_axis": "at 24° to its shortest bond (to Zn)", "isotope": "63Cu", "quadrupole_coupling_size_MHz": 3.89, "highest_NQR_line_MHz": 2.05}, "Zn": {"Vzz_1e21_V_per_m2": 0.38, "asymmetry": 0.39, "isotope": "67Zn", "quadrupole_coupling_size_MHz": 1.11, "highest_NQR_line_MHz": 0.323}}}, "ground_state": {"method": "r²SCAN", "program": "dft", "energy_above_hull_meV_per_atom": 73, "magnetic_order": "none"}, "notes_on_the_results": {"notes": ["At Cu1, a coarser mesh of k-points changes the gradient by 14%.", "At Cu2, a coarser mesh of k-points changes the gradient by 10%.", "By Löwdin's projections, Cu1's d orbitals hold 9.85 electrons, and dxy + dx²−y² − (dxz + dyz)/2 − dz² is +0.01, with z along the axis of Vzz; Cu2's d orbitals hold 9.86 electrons, and dxy + dx²−y² − (dxz + dyz)/2 − dz² is +0.01, with z along the axis of Vzz. These counts move charge from anions to cations, so they compare only between sites with like neighbours, and to about 0.03 electron. A positive imbalance makes Vzz more positive, but uneven p orbitals, which aren't counted, often outweigh it.", "At Mg1, Mg2, Mg3 and Zn, a coarser mesh of k-points may change the gradient by up to a quarter, or by 0.04 × 10²¹ V/m² where it is small.", "Where the asymmetry is near 1, Vzz's sign and axis say little."]}, "run_times": {"this_property": ["r²SCAN single point with electric field gradients (12 atoms, 1,125 k-points): 17 s on 16 vCPUs (AMD EPYC).", "r²SCAN single point with electric field gradients (12 atoms, 480 k-points): 37 s on 4 vCPUs (AMD EPYC).", "r²SCAN single point (12 atoms, 480 k-points): 55 s on 4 vCPUs (AMD EPYC).", "Together these used 11 vCPU-minutes."]}}